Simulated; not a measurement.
{"formula": "Ta2Te3Se", "space_group": "P-6m2", "property": "orbital make-up of the electronic states", "method": {"name": "r²SCAN+rVV10, with Löwdin's projections of the states", "program": "our DFT code", "known_error": "In our tests on 61 crystals, our DFT code and VASP agreed within 0.05 eV on a centre and 1 point on a share nine times in ten, but another choice of orbitals often changes a share by 10 to 60% of itself, and typically moves a centre by 0.1 eV, or by 0.3 for an early metal's d and 0.7 for a metal's p."}, "notes": ["Our DFT code projects the states on free atoms' orbitals, made orthogonal by Löwdin's method, and our own script averages over energy, so counts and shares are approximate.", "A shell's centre is the mean energy of the middle 80% of its filled states, over all its element's atoms, and its marks are the means around their 10% and 90% points. Its count includes its share of the bonds, so a formally empty shell has one too.", "Energies are from the Fermi level, and states are counted down to −17 eV. A shell may have gaps between its marks, so its centre is a mean and needn't be a level. Weight in a distant band can pull a mark far out, and the centre too.", "Densities of states are of both spins, and are converged to about 5%, except beside narrow peaks and in dips. Those at the Fermi level are averaged over about 0.1 eV, so beside a steep edge they take in its tail.", "The rest of the states lies in shells that aren't named, such as most elements' outer s, or in no orbital, as between the atoms. Most metals' empty p shells aren't projected on, so their neighbours' counts and shares take in part of that weight.", "These states are calculated without spin–orbit coupling, which would split Se 4p, Ta 5d and Te 5p.", "The remaining notes are on the crystal's structure and ground state.", "The magnetic orders were compared without spin–orbit coupling, which is strong on Ta, and can change which is lowest.", "r²SCAN+rVV10 can give a metal moments that are too large, or that the real one lacks, and can choose the wrong order."], "caution": "The crystal's structure or ground state is in some doubt; see the notes after the results.", "structure": {"cell": {"a": 3.621, "c": 27.703}, "sites": [["Ta", "1a", 0, 0, 0], ["Ta", "1b", 0, 0, 0.5], ["Ta", "2h", "1/3", "2/3", 0.2435], ["Te", "2g", 0, 0, 0.177], ["Te", "2g", 0, 0, 0.3101], ["Te", "2h", "1/3", "2/3", 0.4335], ["Se", "2h", "1/3", "2/3", 0.0583]], "relaxed_in": "r²SCAN+rVV10", "starting_structure": "a calculated one from the Alexandria database"}, "values": {"filled_shells": {"Ta 5d": {"electrons_per_atom": 4.0, "centre_eV": -2.53, "lower_mark_eV": null, "upper_mark_eV": -0.4}, "Te 5s": {"electrons_per_atom": 1.8, "centre_eV": -11.16, "lower_mark_eV": -12.3, "upper_mark_eV": -6.8}, "Te 5p": {"electrons_per_atom": 4.2, "centre_eV": -2.84, "lower_mark_eV": -5.1, "upper_mark_eV": -0.9}, "Se 4p": {"electrons_per_atom": 4.4, "centre_eV": -3.28, "lower_mark_eV": -5.2, "upper_mark_eV": -1.4}}, "states_at_the_fermi_level_per_eV_per_atom": 0.43, "mean_states_per_eV_per_atom_in_ranges_from_the_fermi_level": {"−1.5 to 0 eV": 0.71, "−0.3 to 0 eV": 0.43, "0 to 0.3 eV": 0.48, "0 to 1.5 eV": 0.23}, "shares_at_the_fermi_level_percent": {"Ta 5d": 71, "Te 5p": 17, "Se 4p": 5, "Te 5s": 1, "the rest": 6}, "states_at_the_fermi_level_per_eV_per_atom_of_its_element": {"Ta 5d": 0.92, "Te 5s": 0.007, "Te 5p": 0.15, "Se 4p": 0.12}}, "ground_state": {"method": "r²SCAN+rVV10", "program": "our DFT code", "energy_above_hull_meV_per_atom": 38, "magnetic_order": "ferromagnetic", "kind_of_order_is_decided_in_this_method": false}, "notes_on_the_results": {"notes": ["Part of Ta 5d lies far down, among the s bands, which pull its lower mark down to −7.3 eV, so that isn't given as a value.", "Within 1.5 eV of the Fermi level the density of states, per eV and atom and averaged over about 0.1 eV, is highest (1.24) at the lower end of that range. Within 1.5 eV of the Fermi level it is lowest (0.026) at +1.30 eV.", "The remaining notes are on the crystal's structure and ground state.", "The crystal's relaxation began in space group P3m1 with 12 atoms in the primitive cell, and ended within 0.03 Å of the higher symmetry of space group P-6m2.", "The magnetic order is undecided, since the lowest states are too close to rank with confidence.", "The Ta ions lie on a symmetry axis and, by a rough count from the net moment, may have their d level partly filled, and no run started from a Jahn–Teller distortion that alternates from ion to ion. So r²SCAN+rVV10 could have missed a gap that needs such a distortion, or an order of the orbitals or charges.", "Spin–orbit coupling takes the ground state's density of states at the Fermi level from 0.43 to 0.63 per eV per atom. So large a change may come from a sharp peak, and is then unreliable."]}, "run_times": {"this_property": ["Our DFT code, r²SCAN+rVV10 single point with density of states (12 atoms, 363 k-points, 1,323-point k-mesh for the density of states, spin-polarised): 91 s on 16 vCPUs (AMD EPYC)."]}}